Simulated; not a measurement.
{"formula": "C30H30N4O8", "space_group": "P-1", "property": "effective masses", "method": {"name": "r²SCAN+rVV10 without spin–orbit coupling or phonons, as the bare bands' conductivity masses, averaged over each edge's carriers at 300 K", "program": "The DFT code and BoltzTraP2 26.3.1"}, "notes": ["A carrier's mass is the harmonic mean over directions.", "The distance to the next band is the least at one k-point, among the states within 0.1 eV of the edge.", "A density-of-states mass gives the effective density of states at 300 K, and can lie under the conductivity mass where a band isn't parabolic.", "Values are capped at 50 mₑ. A heavier mass is only rough, and the interpolation's noise can make it far too light.", "Coordinates of k are in the reciprocal axes of the conventional cell."], "caution": "The crystal's structure or ground state is in some doubt; see the notes after the results.", "structure": {"cell": {"a": 7.29, "b": 9.558, "c": 9.861, "alpha": 87.89, "beta": 88.5, "gamma": 66.7}, "sites": [["C", "2i", 0.0347, 0.1219, 0.441], ["C", "2i", 0.0593, 0.8635, 0.4329], ["C", "2i", 0.0957, 0.9849, 0.3732], ["C", "2i", 0.2014, 0.3117, 0.1147], ["C", "2i", 0.2021, 0.5695, 0.0533], ["C", "2i", 0.2156, 0.8139, 0.9716], ["C", "2i", 0.2456, 0.4154, 0.0181], ["C", "2i", 0.2516, 0.6611, 0.9508], ["C", "2i", 0.2714, 0.8948, 0.8729], ["C", "2i", 0.27, 0.4249, 0.5685], ["C", "2i", 0.3275, 0.3637, 0.8928], ["C", "2i", 0.3399, 0.6, 0.8261], ["C", "2i", 0.3648, 0.8221, 0.7534], ["C", "2i", 0.4374, 0.9032, 0.6469], ["C", "2i", 0.4445, 0.388, 0.6637], ["H", "2i", 0.0614, 0.2167, 0.3945], ["H", "2i", 0.1044, 0.7587, 0.3779], ["H", "2i", 0.1084, 0.4846, 0.226], ["H", "2i", 0.1482, 0.8638, 0.0668], ["H", "2i", 0.1972, 0.0561, 0.2096], ["H", "2i", 0.1709, 0.3698, 0.604], ["H", "2i", 0.1837, 0.5476, 0.5611], ["H", "2i", 0.2468, 1.0128, 0.8873], ["H", "2i", 0.3265, 0.3844, 0.4676], ["H", "2i", 0.3585, 0.2476, 0.8659], ["H", "2i", 0.3955, 0.0224, 0.6706], ["H", "2i", 0.3755, 0.8972, 0.5487], ["H", "2i", 0.4, 0.1515, 0.3623], ["H", "2i", 0.453, 0.5619, 0.3736], ["H", "2i", 0.4722, 0.7343, 0.321], ["O", "2i", 0.1186, 0.3729, 0.2306], ["O", "2i", 0.1256, 0.6222, 0.1665], ["O", "2i", 0.195, 0.9617, 0.2522], ["O", "2i", 0.2363, 0.1783, 0.0912], ["N", "2i", 0.3739, 0.4495, 0.7994], ["N", "2i", 0.3966, 0.6773, 0.7308]], "relaxed_in": "r²SCAN+rVV10", "starting_structure": "a measured one from the Crystallography Open Database"}, "values": {"electron_mass_mₑ": 4.2, "electron_masses_by_direction_mₑ": {"at 5° from a": 2.2, "at 11° from [01−1]": 4.5, "at 12° from [1−1−1]": 31}, "electron_density_of_states_mass_mₑ": 4.0, "effective_density_of_conduction_states_at_300_K_per_cm3": 2e+20, "conduction_bottom_at": "zone-boundary point k = (0, 0.5, 0)", "distance_to_the_next_conduction_band_eV": 0.22, "hole_mass_mₑ": "over 50", "hole_masses_by_direction_mₑ": {"at 3° from a": 34, "at 19° from [01−1]": "over 50", "at 26° from [1−1−1]": "over 50"}, "hole_density_of_states_mass_mₑ": 15, "effective_density_of_valence_states_at_300_K_per_cm3": 1.4e+21, "valence_top_at": "zone-boundary point k = (0, 0.5, 0)", "distance_to_the_next_valence_band_eV": 1.29}, "ground_state": {"method": "r²SCAN+rVV10", "program": "dft", "energy_above_hull_meV_per_atom": 166, "magnetic_order": "none"}, "notes_on_the_results": {"notes": ["Holes, whose edge lies at the zone-boundary point k = (0, 0.5, 0): 33.6 mₑ at 3° from a, 87 at 19° from [01−1] and 540 at 26° from [1−1−1], with a harmonic mean of 70. Their density-of-states mass, with all bands and valleys, is 14.8 mₑ. At the edge's own wavevector, the next band lies 1.29 eV lower. Among the states within 0.1 eV of the edge, that vertical distance is no smaller.", "The remaining notes are on the crystal's structure and ground state.", "Its volume ends 8% smaller than in the measured structure from which it began. The calculation leaves out thermal and zero-point expansion.", "In our tests on crystals of molecules, so narrow a gap in r²SCAN+rVV10 was typically 25 to 40% narrower than HSE06's, which may itself be too narrow."], "on_the_method": {"known_error": "We have no test on crystals of molecules or on bands as narrow as its electrons' and holes', whose masses depend strongly on the functional, and whose real carriers often hop as small polarons."}}, "run_times": {"this_property": ["r²SCAN+rVV10 single point with band energies, 4 runs (72 atoms, 18 k-points): from 26 s (bands at 46 k-points) to 2.4 min (bands at 320 k-points) on 16 vCPUs (Intel Xeon), summing to 5.5 min.", "BoltzTraP2, band interpolation and Boltzmann transport (72 atoms, 3 bands, 299 irreducible k-points): 3 s on 4 vCPUs (AMD EPYC).", "Together these used 88 vCPU-minutes."]}}